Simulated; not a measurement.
{"formula": "Sr2NiGe3", "space_group": "Fmmm", "property": "Bader charges", "method": {"name": "r²SCAN, with Bader's analysis of the density", "program": "our DFT code", "known_error": "In our tests on over 100 crystals, our DFT code's and VASP's mean charges of an element differed by 0.01 e in the median, and by about 0.3 e at most, in perchlorates, where our DFT code's match a calculation with all the electrons."}, "notes": ["A Bader charge is not an oxidation state: in a salt it's usually smaller, and in an alloy it also counts how the atoms share the space.", "Our own script averages the atoms' charges, and gives any maximum of the density on a bond between two like atoms of a non-metal or metalloid to those atoms.", "Electrons between the atoms, as in an electride, count as an atom's unless the density has a maximum there."], "structure": {"cell": {"a": 8.353, "b": 9.343, "c": 14.495}, "sites": [["Sr", "8f", 0.25, 0.25, 0.25], ["Sr", "8h", 0, 0.2463, 0], ["Ni", "8i", 0, 0, 0.3327], ["Ge", "8i", 0, 0, 0.174], ["Ge", "16n", 0.2376, 0, 0.4129]], "relaxed_in": "r²SCAN", "starting_structure": "a calculated one from the Alexandria database"}, "values": {"mean_charges_e": {"Sr": 1.39, "Ni": -0.55, "Ge": -0.74}, "mean_basin_volumes_Å3": {"Sr": 19.7, "Ni": 20.5, "Ge": 27.1}}, "ground_state": {"method": "r²SCAN", "program": "our DFT code", "energy_above_hull_meV_per_atom": 0, "magnetic_order": "none"}, "run_times": {"this_property": ["Our DFT code, r²SCAN single point with Bader charges (12 atoms, 360 k-points): 18 s on 16 vCPUs (AMD EPYC)."]}}